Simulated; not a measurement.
{"material": "amorphous Mg₀.₈Al₀.₂O₁.₁ on Si", "family": "amorphous insulators on silicon, germanium and other cubic channels", "design": {"channel": "Si", "host": "Mg", "guest": "Al", "share": 0.2, "nitrogen": 0}, "what": "one cell of amorphous Mg₀.₈Al₀.₂O₁.₁", "formula": "Al12Mg48O66", "method": "Quenched from the melt with the learned potential PET-MAD, which also gave the vibrations, and relaxed with its cell in r²SCAN (our DFT code). The gap with vibrations is from one snapshot, so its difference from the gap at rest is noisy. A gap is at Γ. It passes over one filled level for every 20 anions, and up to as many empty ones that are spread over fewer than ten atoms. The optical permittivity is from r²SCAN in VASP.", "check_against_measurements": {"summary": "This method failed its check, against internal photoemission from one group on 12 channels and photoemission from seven groups on silicon. Between channels, a change in the insulator's conduction edge over the channel's valence edge was 0.68 eV off (root mean square), where 0.5 was allowed and predicting no change gives 0.70. A change of insulator was 0.69 eV off for electrons, against 0.64, and 0.87 for holes, against 0.92. Without silica, both were about twice as far off as predicting no change. Against internal photoemission, the conduction edges of insulators other than silica lay 0.5 eV too low on silicon, on average, and 0.5 eV too high on germanium. Barriers for holes were 0.7 eV too high on average, and Al₂O₃'s and HfO₂'s on silicon 0.9 to 2.3 eV too high. Nine of the alloy channels weren't compared, SiGe among them. The channel's gap, which the barrier for electrons subtracts, is unchecked, as are the density, the permittivity and the bonds.", "properties": {}}, "caveats": ["By our own rule, a cell is partly crystallised if its cations' strongest Bragg peak is over half a perfect crystal's. Glassy ones have 0.15 to 0.4 of it, and some lie between.", "The hybrid's gaps of these glasses can miss those of real films by about 2 eV either way. Silica's is 9.9 eV against a measured 8.9 (Afanas'ev and Stesmans, 2000)."], "quench_ps": 14.1, "partly_crystallised": false, "density_g_cm3": 2.733, "optical_permittivity_zz": 2.721, "gap_ev": {"r2scan": 3.605, "hse06": 4.6, "dielectric_dependent_pbe0": 6.452, "dielectric_dependent_pbe0_with_vibrations": 6.244}, "cations": {"Al": {"anions_around": 4.0, "median_bond_angstrom": 1.761}, "Mg": {"anions_around": 4.292, "median_bond_angstrom": 2.003}}, "largest_force_left_ev_angstrom": 0.021, "structure_from_learned_potential": {"lattice_angstrom": [[11.562, 0.0, 0.0], [0.0, 11.562, 0.0], [0.0, 0.0, 11.562]], "sites_fractional": [["Mg", 0.8542, 0.9312, 0.9772], ["O", 0.8851, 0.6869, 0.4019], ["Mg", 0.8059, 0.6538, 0.0106], ["O", 0.8587, 0.9082, 0.3321], ["Mg", 0.5922, 0.6466, 0.5054], ["Mg", 0.7989, 0.8136, 0.4718], ["Mg", 0.5552, 0.2558, 0.891], ["Mg", 0.8868, 0.8484, 0.7289], ["Al", 0.7695, 0.0353, 0.3276], ["O", 0.6373, 0.805, 0.5166], ["O", 0.8015, 0.3959, 0.3642], ["O", 0.491, 0.9555, 0.6443], ["Mg", 0.1651, 0.1921, 0.185], ["Al", 0.5481, 0.3375, 0.1562], ["O", 0.1096, 0.8551, 0.6962], ["Al", 0.365, 0.3826, 0.7816], ["O", 0.9246, 0.6964, 0.6543], ["Mg", 0.6553, 0.9012, 0.6568], ["O", 0.2707, 0.8279, 0.1467], ["Al", 0.8676, 0.0732, 0.5676], ["O", 0.6378, 0.6682, 0.9507], ["O", 0.6211, 0.2456, 0.057], ["O", 0.692, 0.99, 0.0043], ["Mg", 0.1142, 0.945, 0.8481], ["O", 0.9897, 0.4415, 0.7087], ["O", 0.0531, 0.0285, 0.2642], ["Al", 0.1144, 0.9436, 0.573], ["O", 0.6359, 0.571, 0.368], ["O", 0.1139, 0.59, 0.0799], ["O", 0.622, 0.0119, 0.3435], ["O", 0.5318, 0.781, 0.2291], ["Mg", 0.386, 0.9006, 0.7658], ["Mg", 0.3816, 0.2755, 0.3235], ["O", 0.7828, 0.129, 0.4512], ["O", 0.422, 0.6791, 0.504], ["O", 0.3059, 0.3945, 0.4154], ["Al", 0.1201, 0.3222, 0.9117], ["Mg", 0.3633, 0.5069, 0.1524], ["O", 0.3524, 0.4701, 0.6555], ["O", 0.0557, 0.4664, 0.2851], ["O", 0.009, 0.2505, 0.1906], ["O", 0.4447, 0.8825, 0.9272], ["Mg", 0.4703, 0.844, 0.5095], ["O", 0.9478, 0.9655, 0.8346], ["Mg", 0.4889, 0.1292, 0.6605], ["Mg", 0.02, 0.6843, 0.5076], ["O", 0.5607, 0.2899, 0.3015], ["Mg", 0.8689, 0.4091, 0.8621], ["Mg", 0.3438, 0.3147, 0.5588], ["O", 0.1785, 0.2862, 0.5959], ["Mg", 0.0608, 0.4225, 0.1154], ["O", 0.5455, 0.4912, 0.1298], ["Mg", 0.8154, 0.2996, 0.5035], ["O", 0.4552, 0.0173, 0.1678], ["Mg", 0.5194, 0.5468, 0.9656], ["Mg", 0.9449, 0.3401, 0.3123], ["Mg", 0.5525, 0.0756, 0.0505], ["Mg", 0.311, 0.5637, 0.4441], ["O", 0.855, 0.5862, 0.8578], ["O", 0.2276, 0.4104, 0.8419], ["O", 0.8072, 0.1208, 0.212], ["O", 0.1865, 0.3154, 0.0499], ["O", 0.3575, 0.5962, 0.9992], ["Mg", 0.3305, 0.2323, 0.0414], ["Mg", 0.2884, 0.9873, 0.199], ["O", 0.7345, 0.3868, 0.7659], ["O", 0.8151, 0.9368, 0.5992], ["Mg", 0.0171, 0.2833, 0.6508], ["Mg", 0.6057, 0.4235, 0.6749], ["O", 0.3764, 0.244, 0.7193], ["O", 0.591, 0.5916, 0.6701], ["O", 0.8222, 0.2258, 0.8931], ["Mg", 0.1294, 0.6164, 0.2468], ["Mg", 0.6137, 0.6324, 0.2092], ["O", 0.0773, 0.8493, 0.4607], ["Mg", 0.0841, 0.764, 0.0691], ["Mg", 0.1246, 0.1659, 0.4655], ["Mg", 0.2282, 0.1506, 0.7128], ["O", 0.1183, 0.6128, 0.7854], ["O", 0.4944, 0.4126, 0.8536], ["O", 0.0881, 0.2088, 0.8121], ["O", 0.2399, 0.0888, 0.0764], ["Mg", 0.3634, 0.7579, 0.271], ["O", 0.3921, 0.3312, 0.1594], ["O", 0.2628, 0.0133, 0.8102], ["Al", 0.9655, 0.5876, 0.751], ["Mg", 0.6364, 0.4093, 0.3895], ["O", 0.2533, 0.1525, 0.3295], ["Mg", 0.7042, 0.6527, 0.7881], ["Mg", 0.602, 0.1788, 0.4278], ["O", 0.1468, 0.564, 0.5184], ["O", 0.0013, 0.4003, 0.9582], ["Mg", 0.9552, 0.128, 0.8787], ["Mg", 0.8771, 0.7548, 0.2207], ["O", 0.6429, 0.3267, 0.5363], ["O", 0.1747, 0.7991, 0.9207], ["O", 0.016, 0.0608, 0.5545], ["O", 0.721, 0.8251, 0.7928], ["O", 0.0467, 0.7719, 0.2396], ["O", 0.9054, 0.7896, 0.0481], ["O", 0.445, 0.1776, 0.4943], ["O", 0.2984, 0.6045, 0.2787], ["Mg", 0.1672, 0.4798, 0.6736], ["Al", 0.5199, 0.9277, 0.2691], ["Al", 0.0207, 0.8939, 0.3268], ["O", 0.6197, 0.17, 0.7554], ["Mg", 0.8066, 0.5592, 0.3333], ["O", 0.4396, 0.1521, 0.9483], ["Mg", 0.4214, 0.6255, 0.6661], ["O", 0.8583, 0.202, 0.654], ["O", 0.9353, 0.0718, 0.0355], ["O", 0.2314, 0.0403, 0.5624], ["O", 0.3955, 0.9114, 0.3689], ["O", 0.3305, 0.7425, 0.7398], ["Al", 0.1853, 0.748, 0.774], ["Al", 0.752, 0.2374, 0.759], ["O", 0.7809, 0.625, 0.1771], ["Mg", 0.343, 0.056, 0.4413], ["Al", 0.9548, 0.1095, 0.1782], ["Mg", 0.7693, 0.1521, 0.0416], ["Mg", 0.3398, 0.019, 0.9596], ["Mg", 0.6138, 0.8451, 0.9329], ["Mg", 0.1288, 0.4145, 0.4346], ["Mg", 0.1983, 0.5575, 0.9396], ["Mg", 0.3372, 0.7686, 0.0028], ["O", 0.9978, 0.2925, 0.4657]]}, "structure_after_r2scan": {"lattice_angstrom": [[11.721, 0.232, 0.066], [0.232, 11.363, -0.166], [0.066, -0.166, 11.623]], "sites_fractional": [["Mg", 0.8552, 0.9307, 0.9779], ["O", 0.8884, 0.6844, 0.4022], ["Mg", 0.8018, 0.6531, 0.011], ["O", 0.8583, 0.9046, 0.3323], ["Mg", 0.591, 0.6415, 0.5096], ["Mg", 0.7939, 0.8141, 0.4691], ["Mg", 0.5616, 0.2526, 0.8932], ["Mg", 0.8767, 0.8487, 0.7311], ["Al", 0.772, 0.0367, 0.3257], ["O", 0.6366, 0.8005, 0.5167], ["O", 0.8071, 0.3966, 0.3655], ["O", 0.4879, 0.9509, 0.6484], ["Mg", 0.1728, 0.2158, 0.1778], ["Al", 0.5449, 0.3387, 0.1589], ["O", 0.1199, 0.8533, 0.6936], ["Al", 0.3651, 0.3776, 0.7826], ["O", 0.9291, 0.6977, 0.6571], ["Mg", 0.6513, 0.897, 0.6583], ["O", 0.2781, 0.8419, 0.1475], ["Al", 0.8643, 0.07, 0.5684], ["O", 0.6369, 0.6647, 0.9527], ["O", 0.6193, 0.2443, 0.0593], ["O", 0.6923, 0.9884, 0.0077], ["Mg", 0.1139, 0.9508, 0.8429], ["O", 0.9878, 0.4388, 0.7117], ["O", 0.0426, 0.0351, 0.2881], ["Al", 0.116, 0.937, 0.5705], ["O", 0.6366, 0.5723, 0.3661], ["O", 0.1122, 0.5907, 0.0782], ["O", 0.6281, 0.0117, 0.3439], ["O", 0.5329, 0.7834, 0.2247], ["Mg", 0.385, 0.8941, 0.7663], ["Mg", 0.3859, 0.2717, 0.3221], ["O", 0.7846, 0.1277, 0.452], ["O", 0.4219, 0.6773, 0.5103], ["O", 0.3116, 0.3953, 0.416], ["Al", 0.1178, 0.322, 0.9088], ["Mg", 0.3636, 0.5127, 0.1542], ["O", 0.3578, 0.4659, 0.6603], ["O", 0.0675, 0.4652, 0.2859], ["O", 0.0124, 0.2517, 0.1893], ["O", 0.4443, 0.8846, 0.9274], ["Mg", 0.4711, 0.8426, 0.5095], ["O", 0.9459, 0.9633, 0.8344], ["Mg", 0.4891, 0.1252, 0.6601], ["Mg", 0.0195, 0.6799, 0.5104], ["O", 0.5608, 0.2916, 0.3016], ["Mg", 0.8706, 0.4116, 0.8548], ["Mg", 0.3437, 0.3151, 0.5589], ["O", 0.1797, 0.3019, 0.6005], ["Mg", 0.055, 0.43, 0.1117], ["O", 0.5423, 0.4929, 0.1311], ["Mg", 0.8169, 0.2977, 0.5012], ["O", 0.4606, 0.0318, 0.1802], ["Mg", 0.5177, 0.5472, 0.967], ["Mg", 0.9546, 0.3471, 0.3156], ["Mg", 0.5507, 0.0765, 0.054], ["Mg", 0.308, 0.5687, 0.4443], ["O", 0.8559, 0.5895, 0.8573], ["O", 0.2265, 0.4059, 0.8415], ["O", 0.8112, 0.1234, 0.2143], ["O", 0.1876, 0.3296, 0.0456], ["O", 0.3562, 0.5987, 0.003], ["Mg", 0.3337, 0.2449, 0.0332], ["Mg", 0.2961, 0.0042, 0.1948], ["O", 0.7313, 0.3895, 0.7703], ["O", 0.8076, 0.9369, 0.6016], ["Mg", 0.0191, 0.2798, 0.6425], ["Mg", 0.6031, 0.418, 0.6769], ["O", 0.3724, 0.2371, 0.7169], ["O", 0.5902, 0.5894, 0.6726], ["O", 0.8122, 0.2174, 0.8942], ["Mg", 0.132, 0.6194, 0.2457], ["Mg", 0.6152, 0.6319, 0.2087], ["O", 0.0804, 0.8395, 0.4582], ["Mg", 0.073, 0.7632, 0.062], ["Mg", 0.1025, 0.1372, 0.4307], ["Mg", 0.227, 0.15, 0.7045], ["O", 0.1172, 0.6107, 0.79], ["O", 0.49, 0.4079, 0.857], ["O", 0.0865, 0.203, 0.8114], ["O", 0.2458, 0.1023, 0.0715], ["Mg", 0.3651, 0.7667, 0.2666], ["O", 0.3913, 0.3336, 0.161], ["O", 0.262, 0.0139, 0.8054], ["Al", 0.9679, 0.5892, 0.7533], ["Mg", 0.642, 0.4084, 0.3864], ["O", 0.2527, 0.1514, 0.3205], ["Mg", 0.7022, 0.6456, 0.7898], ["Mg", 0.602, 0.1805, 0.4297], ["O", 0.1489, 0.5618, 0.5235], ["O", 0.9916, 0.3898, 0.9603], ["Mg", 0.954, 0.1304, 0.8847], ["Mg", 0.8782, 0.7531, 0.219], ["O", 0.6451, 0.3295, 0.5323], ["O", 0.1694, 0.8033, 0.9225], ["O", 0.0103, 0.0514, 0.552], ["O", 0.7156, 0.8211, 0.7923], ["O", 0.0447, 0.7745, 0.233], ["O", 0.9, 0.7861, 0.0481], ["O", 0.4456, 0.1755, 0.4925], ["O", 0.2977, 0.614, 0.2808], ["Mg", 0.1676, 0.4721, 0.6745], ["Al", 0.5233, 0.9317, 0.2727], ["Al", 0.0173, 0.8903, 0.3317], ["O", 0.621, 0.1738, 0.7459], ["Mg", 0.804, 0.5617, 0.3342], ["O", 0.4446, 0.153, 0.9456], ["Mg", 0.4217, 0.6207, 0.6684], ["O", 0.8589, 0.2048, 0.6522], ["O", 0.9408, 0.0677, 0.0398], ["O", 0.2237, 0.0388, 0.5525], ["O", 0.403, 0.9132, 0.3727], ["O", 0.3308, 0.7339, 0.7547], ["Al", 0.1848, 0.7441, 0.7771], ["Al", 0.7521, 0.2366, 0.7587], ["O", 0.7825, 0.6225, 0.177], ["Mg", 0.3395, 0.0601, 0.4403], ["Al", 0.9586, 0.1112, 0.1823], ["Mg", 0.7678, 0.1515, 0.0475], ["Mg", 0.3394, 0.0272, 0.9502], ["Mg", 0.6125, 0.8448, 0.9342], ["Mg", 0.1389, 0.4055, 0.4411], ["Mg", 0.2042, 0.5558, 0.942], ["Mg", 0.3333, 0.7753, 0.0007], ["O", 0.0024, 0.2853, 0.462]]}, "run_times": ["r²SCAN and HSE06 on the channel's crystal in our DFT code (8 atoms): 26 s on 16 vCPUs (Intel Xeon).", "melt, quench and vibrations of the glass with PET-MAD, 6 runs (126 atoms): 2,616 to 4,400 s each on 4 vCPUs (AMD EPYC).", "r²SCAN relaxation of the glass in our DFT code, 6 runs (126 atoms): 61 to 354 s each on 16 vCPUs (AMD EPYC, Intel Xeon).", "levels of the glass in our DFT code, once with HSE06 and twice with dielectric-dependent PBE0, 6 runs (126 atoms): 252 to 393 s each on 16 vCPUs (AMD EPYC, Intel Xeon).", "melt and quench of the insulator on the channel with PET-MAD, 10 runs (251 atoms): 1,378 to 1,788 s each on 16 vCPUs (AMD EPYC).", "r²SCAN relaxation of the stack in our DFT code, 10 runs (251 atoms): 93 to 229 s each on 16 vCPUs (AMD EPYC, Intel Xeon)."]}